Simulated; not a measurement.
{"formula": "Bi2MgS4", "space_group": "C2/m", "property": "relaxed structure and formation energy", "method": {"name": "r²SCAN", "program": "dft", "known_error": "On compounds other than oxides and halides in our tests, it missed measured formation enthalpies by 0.06 eV per atom and volumes by 1.6% on average. Its competing phases and elements may have used any of our builds. Put on one zero, their energies agreed within 0.13 meV per atom in nine of ten, but about one magnetic run in fifty ended in another state."}, "notes": ["A learned potential took the relaxation's first steps, and DFT finished it. No distortion of lower symmetry was looked for, except any that an order of spins or orbitals brings, so the crystal may be unstable against one.", "The values with spin–orbit coupling rest on a further run, with no atom moved. All the others leave it out. In our tests on four compounds of Pb, formation energies lay 0.12 eV per atom below measured enthalpies on average without the coupling, and 0.03 below with it.", "The hull is built from a list of measured and predicted phases of these elements, in the same method. Most of those were relaxed by a learned potential and then loosely by DFT, which in a few left the potential's cell as it was.", "Without spin–orbit coupling, which lowers free atoms of Tl, Pb, Bi and Po, the cohesive energy is too high.", "A label such as Bi1 counts that element's sites, in the structure's order.", "Our list of phases has no other structure of this formula, so none was compared.", "Without spin–orbit coupling, the gap in r²SCAN of a compound of Pb, Bi or Po can be far wider than the real one, as it is in PbTe and Bi₂Te₃.", "With spin–orbit coupling a gap in r²SCAN is usually too narrow, so it needn't be nearer the real one than the gap without."], "values": {"formation_energy_eV_per_atom": -0.79, "energy_above_hull_meV_per_atom": 0, "cohesive_energy_eV_per_atom": 3.37, "band_gap_eV": 1.98, "gap_is_direct": false, "least_direct_gap_eV": 2.12, "density_g_per_cm3": 5.55, "volume_Å3_per_atom": 24.39, "magnetic_order": "none", "formation_energy_with_spin_orbit_eV_per_atom": -0.7, "band_gap_with_spin_orbit_eV": 1.45, "least_direct_gap_with_spin_orbit_eV": 1.54, "dimensions_of_bonding": 3, "is_polar": false, "nearest_neighbours_Å": {"Mg–S": 2.53, "Bi–S": 2.6}, "neighbours": {"Bi1": "6 S (3 at 2.65 to 2.69 and 3 at 3.02 to 3.07 Å)", "Bi2": "5 S (1 at 2.60, 2 at 2.69 and 2 at 3.04 Å) [2 more S at 3.52 Å]", "Mg1 and Mg2": "6 S at 2.53 to 2.68 Å [MgS₆ octahedron, angles 85 to 95°]", "S1": "1 Mg at 2.53 Å and 3 Bi (2 at 2.69 and 1 at 3.07 Å)", "S2": "1 Mg at 2.61 Å and 2 Bi at 2.69 Å", "S3 and S4": "3 Bi (1 at 2.60 to 2.65 and 2 at 3.02 to 3.04 Å) and 2 Mg at 2.65 to 2.68 Å"}, "shortest_distances_of_other_pairs_Å": {"Bi–Mg": 3.8, "Bi–Bi": 3.92, "Mg–Mg": 3.92}, "lowest_mixture_of_other_formulas": [{"formula": "Bi2S3", "space_group": "Pnma", "share_of_atoms": 0.714, "formation_energy_eV_per_atom": -0.427, "structure_is_from": "the Materials Project"}, {"formula": "MgS", "space_group": "Fm-3m", "share_of_atoms": 0.286, "formation_energy_eV_per_atom": -1.677, "structure_is_from": "the Materials Project"}], "energy_above_that_mixture_meV_per_atom": -6}, "structure": {"cell": {"a": 12.774, "b": 3.919, "c": 15.033, "beta": 114.83}, "sites": [["Bi", "4i", 0.222, 0, 0.37], ["Bi", "4i", 0.3532, 0, 0.1367], ["Mg", "2a", 0, 0, 0], ["Mg", "2c", 0, 0, 0.5], ["S", "4i", 0.0099, 0, 0.1717], ["S", "4i", 0.1659, 0, 0.6766], ["S", "4i", 0.3441, 0, 0.9605], ["S", "4i", 0.3936, 0, 0.5476]], "relaxed_in": "r²SCAN", "before_relaxation": {"source": "a calculated one from the Open Quantum Materials Database", "space_group": "C2/m", "cell": {"a": 12.814, "b": 3.934, "c": 14.952, "beta": 114.92}, "sites": [["Bi", "4i", 0.2209, 0, 0.3695], ["Bi", "4i", 0.3517, 0, 0.1376], ["Mg", "2a", 0, 0, 0], ["Mg", "2c", 0, 0, 0.5], ["S", "4i", 0.0097, 0, 0.1723], ["S", "4i", 0.1653, 0, 0.6772], ["S", "4i", 0.3435, 0, 0.9592], ["S", "4i", 0.3947, 0, 0.5497]]}}, "notes_on_the_results": {"notes": ["Through its 6 S, Bi1 shares edges with 4 Bi and 3 Mg, and corners with 2 Bi (Bi–S–Bi 118°) and 3 Mg. Through its 5 S, Bi2 shares edges with 4 Bi and 3 Mg, and corners with 2 Bi (Bi–S–Bi 118°) and 2 Mg. Through its 6 S, Mg1 shares edges with 6 Bi and 2 Mg, and corners with 6 Bi. Through its 6 S, Mg2 shares edges with 6 Bi and 2 Mg, and corners with 4 Bi.", "The formation energy is relative to rhombohedral Bi, hcp Mg and orthorhombic S₈.", "The relaxed crystal is itself among the listed phases, one from OQMD.", "No moments survive from a start with parallel spins.", "The band gap is indirect, from a point near k = (0, 0.11, 0.5) to a point near k = (0.67, 0, 0). The least direct gap lies at a point near k = (0.66, 0, −0.07). Here k is in the reciprocal axes of the conventional cell."]}, "run_times": {"relaxation_and_ground_state": ["The learned potential PET-MAD, first guess at the structure, which DFT may not use (14 atoms): 13 s on 4 vCPUs (AMD EPYC).", "r²SCAN single point, 2 runs (14 atoms): 9 s (25 k-points) and 12 s (36 k-points, spin-polarised) on 4 vCPUs (AMD EPYC).", "r²SCAN relaxation, 2 runs (14 atoms): 8 s (36 k-points, 9 steps) and 10 s (144 k-points, 2 steps) on 16 vCPUs (AMD EPYC).", "r²SCAN single point with band energies, 2 runs (14 atoms, 36 k-points): 7 s (bands at 54 k-points) and 11 s (bands at 100 k-points) on 16 vCPUs (AMD EPYC).", "r²SCAN single point with band energies, 2 runs (14 atoms, 36 k-points): 11 s (bands at 15 k-points) and 12 s (bands at 25 k-points) on 4 vCPUs (AMD EPYC).", "r²SCAN+SOC single point with band energies, 2 runs (14 atoms, 25 k-points): 10 s (with a search for the band edges over many further k-points) and 12 s (bands at 14 k-points) on 16 vCPUs (AMD EPYC).", "Together these used 19 vCPU-minutes."]}}